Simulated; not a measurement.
{"formula": "Cs5Nb2S4Cl9", "space_group": "Immm", "property": "point defect", "of": {"defect": "Br on Cl's site", "site": ["Cl", "2b", 0, 0.5, 0.5]}, "method": {"name": "HSE06 supercell at one k-point, with the atoms held where r²SCAN+rVV10 left them after a search in PBEsol, and corrected for its size", "program": "VASP 6.6.1, with our DFT code for the band gap and the permittivities, and pydefect 0.10.1 for the correction"}, "notes": ["Charges from +2 to −2 were calculated, in a supercell of 60 atoms whose images lie 10.3 Å apart. There, at one mean-value k-point, away from Γ, VASP relaxed 17 defect structures with PBEsol, and then, with r²SCAN+rVV10, the best at each charge that the defect held. A relaxation stops, often at its first step in the second functional, once it is predicted to gain under 4 meV more in the first or 8 meV in the second, and that gain is counted. One that runs out of steps may have up to 50 meV left. The size correction (after Kumagai and Oba) uses a static permittivity of 5.6 to 6.2 by axis. Of three sites it is on the one that is lowest at a charge of 0, by 0.14 and 0.15 eV in PBEsol. Its other charges were started only there, and on another site its levels may differ.", "An electron that might trap itself beside it wasn't sought.", "The remaining notes are on the crystal's structure and ground state.", "The gap in r²SCAN+rVV10 is typically 20 to 30% too narrow, by our tests."], "caution": "Some of these results are doubtful; see the notes after them.", "structure": {"cell": {"a": 7.167, "b": 10.336, "c": 16.25}, "sites": [["Cs", "2a", 0, 0, 0], ["Cs", "8l", 0, 0.2798, 0.3369], ["Nb", "4j", 0.5, 0, 0.4106], ["S", "8n", 0.2475, 0.4029, 0], ["Cl", "2b", 0, 0.5, 0.5], ["Cl", "8l", 0, 0.254, 0.1295], ["Cl", "8m", 0.2596, 0, 0.2962]], "relaxed_in": "r²SCAN+rVV10", "starting_structure": "a calculated one from the Materials Project"}, "values": {"stable_charges": null, "transition_levels": null}, "ground_state": {"method": "r²SCAN+rVV10", "program": "our DFT code", "energy_above_hull_meV_per_atom": 0, "magnetic_order": "none"}, "notes_on_the_results": {"notes": ["VASP then ran HSE06 on two of the defect's structures and on the perfect cell, with the atoms held. Those are the states that were stable in r²SCAN or might become so, and the hybrid hasn't tested any other charge. The valence-band top is the perfect cell's highest level, moved by r²SCAN's step from its k-point to the true top, and the gap of 2.7 eV is HSE06's by our DFT code.", "Its levels in HSE06 aren't settled, since the study in r²SCAN, with self-interaction taken out, traps a hole on it, and the hybrid binds it less than that study does, and by under 0.6 eV if at all, on a structure from that study.", "Counting from the valence-band top, the study from r²SCAN+rVV10's energies, in the same gap, has (+1/0) at 0.44 eV. That study's energy at a charge of +1 isn't plain r²SCAN's, whose self-interaction tends to spread a carrier. The trapped hole's energy is taken from its orbital, as calculated in the same structure without that carrier. Not all of that study's levels are settled.", "These further numbers aren't settled. By HSE06's own states, at +1 and 0, (+1/0) lies 0.20 eV above the valence-band top."], "on_the_method": {"known_error": "This sort of defect wasn't checked systematically, but donors' levels deeper than 0.1 eV were 0.3 eV from measured ones on average, and anion vacancies' 0.5 eV."}}, "run_times": {"this_property": ["Our DFT code, r²SCAN single point, 2 runs (20 atoms): 14 s (24 k-points) and 35 s (72 k-points) on 4 vCPUs (AMD EPYC).", "Our DFT code, r²SCAN single point with band energies, 2 runs (20 atoms, 24 k-points): 12 s (bands at 24 k-points) and 25 s (bands at 35 k-points) on 16 vCPUs (AMD EPYC).", "Our DFT code, HSE06 single point (20 atoms, 32 k-points): 1.7 min on 32 vCPUs (Intel Xeon).", "Our DFT code, r²SCAN single point with band energies (20 atoms, 45 k-points, bands at 4 k-points): 16 s on 4 vCPUs (AMD EPYC).", "Our DFT code, r²SCAN DFPT Γ-point phonons, permittivity and Born charges with their ground state (20 atoms, 24 k-points, further k-points of its own for the field's response): 68 s on 16 vCPUs (AMD EPYC).", "pydefect, finite-size charge corrections, 24 runs: 2 to 4 s each on 4 vCPUs (AMD EPYC), summing to 69 s.", "Its runs, timed or not, include those on the perfect crystal, and the semilocal search for the defect's structures."]}}